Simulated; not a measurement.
{"formula": "Ba3GeO5", "space_group": "I4/mcm", "property": "Bader charges", "method": {"name": "r²SCAN, with Bader's analysis of the density", "program": "our DFT code", "known_error": "In our tests on over 100 crystals, our DFT code's and VASP's mean charges of an element differed by 0.01 e in the median, and by about 0.3 e at most, in perchlorates, where our DFT code's match a calculation with all the electrons."}, "notes": ["Sites are numbered by element in the order of the structure's list, and are given only where an element's atoms differ by 0.05 e or more.", "A Bader charge is not an oxidation state: in a salt it's usually smaller, and in an alloy it also counts how the atoms share the space.", "Our own script averages the atoms' charges, and gives any maximum of the density on a bond between two like atoms of a non-metal or metalloid to those atoms.", "The remaining notes are on the crystal's structure and ground state.", "The gap in r²SCAN is typically 20 to 30% too narrow, by our tests."], "structure": {"cell": {"a": 7.316, "c": 11.639}, "sites": [["Ba", "4a", 0, 0, 0.25], ["Ba", "8h", 0.1819, 0.6819, 0], ["Ge", "4b", 0, 0.5, 0.25], ["O", "4c", 0, 0, 0], ["O", "16l", 0.1348, 0.6348, 0.3424]], "relaxed_in": "r²SCAN", "starting_structure": "a calculated one from the Materials Project"}, "values": {"mean_charges_e": {"Ba": 1.56, "Ge": 2.34, "O": -1.41}, "charges_of_unlike_sites_e": {"Ba1": 1.6, "Ba2": 1.55, "O1": -1.47, "O2": -1.39}, "mean_basin_volumes_Å3": {"Ba": 23.3, "Ge": 7.9, "O": 15.6}}, "ground_state": {"method": "r²SCAN", "program": "our DFT code", "energy_above_hull_meV_per_atom": 0, "magnetic_order": "none"}, "run_times": {"this_property": ["Our DFT code, r²SCAN single point with Bader charges (18 atoms, 5×5×5 k-mesh): 14 s on 4 vCPUs (AMD EPYC)."]}}